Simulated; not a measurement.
{"formula": "Sc2Mg2Ru", "space_group": "I4/mmm", "property": "electric field gradients and quadrupole couplings", "method": {"name": "r²SCAN", "program": "dft", "known_error": "In our tests on 74 crystals, 83 quadrupole couplings of various elements lay typically 10% from the measured ones, and within 25% four times in five, though small ones can be far off."}, "notes": ["The gradients are for atoms at rest. Vzz is the tensor's principal value of largest size. A coupling is the size of eQVzz/h, for the isotope's tabulated quadrupole moment Q (Stone, IAEA, INDC(NDS)-0833, 2021)."], "caution": "Some of these results are doubtful; see the notes after them.", "values": {"sites": {"Sc": {"Vzz_1e21_V_per_m2": 1.33, "asymmetry": 0.0, "Vzz_axis": "along c (towards a neighbouring Sc)", "isotope": "45Sc", "quadrupole_coupling_size_MHz": 7.05, "highest_NQR_line_MHz": 1.51}, "Mg": {"Vzz_1e21_V_per_m2": 0.06, "asymmetry": 0.0, "isotope": "25Mg", "quadrupole_coupling_size_MHz": 0.308, "highest_NQR_line_MHz": 0.093}, "Ru": {"Vzz_1e21_V_per_m2": 6.22, "asymmetry": 0.0, "isotope": "101Ru", "quadrupole_coupling_size_MHz": 69.1, "highest_NQR_line_MHz": 20.7}}}, "structure": {"cell": {"a": 3.245, "c": 19.581}, "sites": [["Sc", "4e", 0, 0, 0.4225], ["Mg", "4e", 0, 0, 0.1973], ["Ru", "2a", 0, 0, 0]], "relaxed_in": "r²SCAN", "starting_structure": "a calculated one, made by putting other elements into a structure from the Materials Project or the Crystallography Open Database and relaxing it with the learned potential PET-OMat"}, "ground_state": {"method": "r²SCAN", "program": "dft", "energy_above_hull_meV_per_atom": 0, "magnetic_order": "none"}, "notes_on_the_results": {"notes": ["At Mg and Ru, a coarser mesh of k-points may change the gradient by up to a quarter, or by 0.04 × 10²¹ V/m² where it is small."]}, "run_times": {"this_property": ["r²SCAN single point with electric field gradients, 2 runs (5 atoms): 19 s (2,048 k-points) and 40 s (3,888 k-points) on 4 vCPUs (AMD EPYC)."]}}